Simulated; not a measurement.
{"material": "RuAl(110) on AlN(10−10) (wurtzite structure)", "family": "metal films on covalent crystals", "design": {"metal": "RuAl(110)", "substrate": "AlN(10-10)"}, "interface": "RuAl(110) on AlN(10−10) (wurtzite structure)", "metal_structure": "caesium chloride", "model": "A clean film on a clean face, at 0 K. It is strained to a common cell with at least six of its atoms to a layer, and never to a smaller one or a multiple of that, even where the two lattices match, so it usually meets the face at many different sites. The work of adhesion is the work to part them, or twice the metal's surface energy if that is less. The contact angle follows from it by the Young–Dupré equation.", "method": "r²SCAN+rVV10 with PAW at 450 eV, in the DFT code. The learned potential PET-MAD searched for the face's reconstruction and the film's placing, and DFT relaxed the lowest that it found, with the ceramic's lower half held and the film's outer layers rigid. There is no dipole correction. Each material's crystal and surface energy, and an insulator's band edges, were calculated once beforehand, and aren't among this design's timed runs.", "check_against_measurements": {"summary": "This method failed its check. The work of adhesion was compared with published wetting, mostly read at second hand. Nearly all is of liquid drops, whose works were divided by 0.78, the median ratio of the liquids' measured tensions to the calculated surface energies. On 27 pairs, changes were 0.65 J/m² off, where 0.45 was allowed and predicting none gives 0.61, and the values were 0.7 J/m² too high on average, perhaps because the measured faces were oxidised. Changes of metal on one crystal were 0.44 off, against 0.70, and changes of crystal 0.92, against 0.36. The angle was not scored, and the height and the barrier are unchecked. Only six of the listed crystals were compared, and no film of Sb, Bi or a compound.", "properties": {}}, "warnings": ["The film is perfectly ordered, and none of its elements is let gather at a face. Its contact angle is only formal."], "work_of_adhesion_J_per_m2": 2.54, "work_to_part_J_per_m2": 2.54, "work_to_part_before_sides_relax_J_per_m2": 3.25, "work_to_part_by_PET_MAD_J_per_m2": 2.18, "contact_angle_degrees": 93, "metal_surface_energy_J_per_m2": 2.7, "ceramic_surface_energy_mean_of_both_faces_J_per_m2": 2.61, "first_layer_above_highest_ceramic_atom_angstrom": 2.02, "first_layer_to_nearest_ceramic_atom": {"Al–Al": {"least_angstrom": 2.62, "mean_angstrom": 2.73}, "Al–N": {"least_angstrom": 1.97, "mean_angstrom": 2.69}, "Ru–Al": {"least_angstrom": 2.44, "mean_angstrom": 2.66}, "Ru–N": {"least_angstrom": 2.15, "mean_angstrom": 2.71}}, "in_the_top_angstrom_of_a_cell_of_the_bare_face": "2 N and 2 Al", "area_angstrom2": 77.1, "film_principal_strains": [0.0503, -0.0233], "angle_as_laid_between_film_shortest_in_plane_bond_and_face_shortest_repeat_degrees": 0.0, "k_mesh": [5, 2, 1], "electron_barrier_with_HSE06_edges_eV": 3.03, "ceramic_HSE06_gap_on_its_mesh_eV": 5.63, "barrier_range_over_the_middle_atoms_eV": 0.49, "barrier_definition": "The bulk's HSE06 conduction edge, lined up on the electrostatic potential at the slab's middle atoms, less the slab's r²SCAN+rVV10 Fermi level. The range is the span of those atoms' line-ups. That span is between single sites of a thin, relaxed slab, and isn't the mean's error. In 173 test designs the innermost atoms alone moved the mean by at most about 0.25 eV.", "bulk_HSE06_and_r2SCAN_edges_seconds_on_16_CPUs": 20, "crystals": ["RuAl is indexed in Pm-3m, with a = 2.977 Å, as DFT relaxed it. It started from the Crystallography Open Database's entry 1527371, which PET-MAD relaxed first."], "structure_relaxed_by_PET_MAD": {"cell_angstrom": [[3.103, 4.973, 0.0], [-12.412, 4.973, 0.0], [0.0, 0.0, 28.333]], "elements": ["Al", "Al", "Al", "Al", "Al", "N", "N", "N", "N", "N", "Al", "Al", "Al", "Al", "Al", "N", "N", "N", "N", "N", "Al", "Al", "Al", "Al", "Al", "N", "N", "N", "N", "N", "Al", "Al", "Al", "Al", "Al", "N", "N", "N", "N", "N", "Al", "Al", "Al", "Al", "Al", "N", "N", "N", "N", "N", "Al", "Al", "Al", "Al", "Al", "N", "N", "N", "N", "N", "Al", "Al", "Al", "Al", "Al", "N", "N", "N", "N", "N", "Al", "Al", "Al", "Al", "Al", "N", "N", "N", "N", "N", "Al", "Al", "Al", "Al", "Al", "Al", "Ru", "Ru", "Ru", "Ru", "Ru", "Ru", "Al", "Al", "Al", "Al", "Al", "Al", "Ru", "Ru", "Ru", "Ru", "Ru", "Ru", "Al", "Al", "Al", "Al", "Al", "Al", "Ru", "Ru", "Ru", "Ru", "Ru", "Ru", "Al", "Al", "Al", "Al", "Al", "Al", "Ru", "Ru", "Ru", "Ru", "Ru", "Ru"], "positions_angstrom": [[0.0, 0.126, 5.695], [-9.308, 5.099, 5.695], [-6.206, 5.099, 5.695], [0.0, 5.099, 5.695], [-3.103, 5.099, 5.695], [-9.309, 6.848, 5.5], [-6.206, 6.848, 5.5], [-3.103, 6.848, 5.5], [0.0, 1.876, 5.5], [-3.103, 1.876, 5.5], [-7.757, 7.432, 6.265], [-4.654, 7.432, 6.265], [-4.654, 2.459, 6.265], [-10.86, 7.432, 6.265], [-1.551, 2.459, 6.265], [-10.86, 4.358, 6.333], [-7.757, 4.358, 6.333], [-4.654, 4.358, 6.333], [1.552, 4.358, 6.333], [-1.551, 4.358, 6.333], [-10.86, 4.988, 8.169], [-7.757, 4.988, 8.169], [-4.654, 4.988, 8.169], [1.552, 4.988, 8.169], [-1.551, 4.988, 8.169], [-7.757, 6.874, 8.143], [-4.654, 6.874, 8.143], [-4.654, 1.901, 8.143], [-10.86, 6.874, 8.143], [-1.552, 1.901, 8.143], [-9.309, 7.455, 9.022], [-6.206, 7.456, 9.022], [-3.103, 7.456, 9.022], [0.0, 2.483, 9.022], [-3.103, 2.483, 9.022], [-9.309, 9.353, 9.022], [-9.309, 4.38, 9.022], [-6.206, 4.38, 9.022], [0.0, 4.38, 9.022], [-3.103, 4.38, 9.022], [-9.312, 9.951, 10.828], [-9.312, 4.979, 10.814], [-6.201, 4.968, 10.828], [-0.007, 4.978, 10.84], [-3.095, 4.97, 10.841], [-9.309, 6.874, 10.817], [-6.209, 6.863, 10.819], [-3.094, 6.866, 10.823], [-0.001, 1.904, 10.826], [-3.099, 1.901, 10.832], [-7.76, 7.466, 11.691], [-4.656, 7.465, 11.668], [-4.65, 2.48, 11.711], [1.558, 2.499, 11.682], [-1.548, 2.498, 11.705], [-10.857, 4.386, 11.711], [-7.765, 4.383, 11.705], [-4.64, 4.373, 11.743], [1.538, 4.393, 11.746], [-1.548, 4.396, 11.793], [-10.845, 4.966, 13.516], [-7.788, 4.973, 13.508], [-4.652, 4.97, 13.542], [1.561, 4.991, 13.546], [-1.555, 4.979, 13.627], [-7.774, 6.852, 13.494], [-4.652, 6.836, 13.455], [-4.661, 1.886, 13.536], [-10.834, 6.853, 13.478], [-1.53, 1.896, 13.506], [-9.31, 7.505, 14.367], [-6.196, 7.419, 14.33], [-6.262, 2.548, 14.309], [0.056, 2.474, 14.341], [-3.08, 2.471, 14.401], [-9.293, 9.354, 14.33], [-9.317, 4.338, 14.391], [-6.23, 4.383, 14.312], [0.037, 4.352, 14.545], [-3.129, 4.355, 14.545], [-9.956, 11.627, 16.74], [-13.378, 14.154, 16.458], [-17.111, 16.666, 16.63], [-8.349, 14.108, 16.464], [-15.007, 11.644, 16.738], [-18.604, 14.181, 16.35], [-8.933, 9.209, 16.434], [-12.49, 11.621, 16.715], [-15.887, 14.132, 16.408], [-7.398, 11.624, 16.499], [-10.868, 14.136, 16.38], [-14.528, 16.681, 16.561], [-8.055, 10.379, 18.635], [-11.638, 12.903, 18.643], [-15.3, 15.381, 18.62], [-6.485, 12.848, 18.591], [-10.152, 15.297, 18.672], [-16.824, 12.891, 18.626], [-10.642, 10.337, 18.671], [-14.243, 12.912, 18.668], [-17.87, 15.334, 18.573], [-9.068, 12.891, 18.644], [-12.711, 15.329, 18.642], [-16.323, 17.9, 18.603], [-9.855, 11.624, 20.727], [-13.475, 14.11, 20.727], [-17.095, 16.596, 20.727], [-8.304, 14.11, 20.727], [-15.027, 11.624, 20.727], [-18.647, 14.11, 20.727], [-8.821, 9.137, 20.728], [-12.441, 11.624, 20.728], [-16.061, 14.11, 20.728], [-7.269, 11.624, 20.728], [-10.89, 14.11, 20.728], [-14.51, 16.596, 20.728], [-8.045, 10.38, 22.832], [-11.665, 12.867, 22.832], [-15.285, 15.353, 22.832], [-6.494, 12.867, 22.832], [-10.114, 15.353, 22.832], [-16.837, 12.867, 22.832], [-10.631, 10.38, 22.833], [-14.251, 12.867, 22.833], [-17.871, 15.353, 22.833], [-9.079, 12.867, 22.833], [-12.7, 15.353, 22.833], [-16.32, 17.839, 22.833]]}, "structure_relaxed_by_DFT": {"cell_angstrom": [[3.103, 4.973, 0.0], [-12.412, 4.973, 0.0], [0.0, 0.0, 28.333]], "elements": ["Al", "Al", "Al", "Al", "Al", "N", "N", "N", "N", "N", "Al", "Al", "Al", "Al", "Al", "N", "N", "N", "N", "N", "Al", "Al", "Al", "Al", "Al", "N", "N", "N", "N", "N", "Al", "Al", "Al", "Al", "Al", "N", "N", "N", "N", "N", "Al", "Al", "Al", "Al", "Al", "N", "N", "N", "N", "N", "Al", "Al", "Al", "Al", "Al", "N", "N", "N", "N", "N", "Al", "Al", "Al", "Al", "Al", "N", "N", "N", "N", "N", "Al", "Al", "Al", "Al", "Al", "N", "N", "N", "N", "N", "Al", "Al", "Al", "Al", "Al", "Al", "Ru", "Ru", "Ru", "Ru", "Ru", "Ru", "Al", "Al", "Al", "Al", "Al", "Al", "Ru", "Ru", "Ru", "Ru", "Ru", "Ru", "Al", "Al", "Al", "Al", "Al", "Al", "Ru", "Ru", "Ru", "Ru", "Ru", "Ru", "Al", "Al", "Al", "Al", "Al", "Al", "Ru", "Ru", "Ru", "Ru", "Ru", "Ru"], "positions_angstrom": [[0.0, 0.126, 5.695], [-9.308, 5.099, 5.695], [-6.206, 5.099, 5.695], [0.0, 5.099, 5.695], [-3.103, 5.099, 5.695], [-9.309, 6.848, 5.5], [-6.206, 6.848, 5.5], [-3.103, 6.848, 5.5], [0.0, 1.876, 5.5], [-3.103, 1.876, 5.5], [-7.757, 7.432, 6.265], [-4.654, 7.432, 6.265], [-4.654, 2.459, 6.265], [-10.86, 7.432, 6.265], [-1.551, 2.459, 6.265], [-10.86, 4.358, 6.333], [-7.757, 4.358, 6.333], [-4.654, 4.358, 6.333], [1.552, 4.358, 6.333], [-1.551, 4.358, 6.333], [-10.86, 4.988, 8.169], [-7.757, 4.988, 8.169], [-4.654, 4.988, 8.169], [1.552, 4.988, 8.169], [-1.551, 4.988, 8.169], [-7.757, 6.874, 8.143], [-4.654, 6.874, 8.143], [-4.654, 1.901, 8.143], [-10.86, 6.874, 8.143], [-1.552, 1.901, 8.143], [-9.309, 7.455, 9.022], [-6.206, 7.456, 9.022], [-3.103, 7.456, 9.022], [0.0, 2.483, 9.022], [-3.103, 2.483, 9.022], [-9.309, 9.353, 9.022], [-9.309, 4.38, 9.022], [-6.206, 4.38, 9.022], [0.0, 4.38, 9.022], [-3.103, 4.38, 9.022], [-9.309, 9.948, 10.83], [-9.308, 4.975, 10.815], [-6.195, 4.968, 10.832], [-0.002, 4.977, 10.837], [-3.089, 4.972, 10.84], [-9.306, 6.871, 10.812], [-6.207, 6.862, 10.817], [-3.09, 6.867, 10.819], [-0.001, 1.902, 10.821], [-3.092, 1.899, 10.829], [-7.76, 7.459, 11.702], [-4.654, 7.46, 11.675], [-4.644, 2.482, 11.714], [1.559, 2.492, 11.683], [-1.543, 2.491, 11.719], [-10.855, 4.377, 11.696], [-7.759, 4.379, 11.695], [-4.632, 4.373, 11.731], [1.543, 4.387, 11.734], [-1.542, 4.391, 11.779], [-10.834, 4.953, 13.509], [-7.783, 4.969, 13.504], [-4.637, 4.962, 13.543], [1.564, 4.981, 13.546], [-1.532, 4.984, 13.61], [-7.779, 6.848, 13.492], [-4.646, 6.827, 13.442], [-4.644, 1.894, 13.515], [-10.835, 6.836, 13.446], [-1.524, 1.889, 13.508], [-9.331, 7.488, 14.375], [-6.195, 7.406, 14.344], [-6.249, 2.536, 14.305], [0.073, 2.45, 14.366], [-3.07, 2.477, 14.435], [-9.286, 9.337, 14.308], [-9.307, 4.321, 14.355], [-6.222, 4.371, 14.291], [0.041, 4.337, 14.529], [-3.096, 4.369, 14.525], [-10.027, 11.682, 16.754], [-13.372, 14.105, 16.512], [-17.179, 16.691, 16.652], [-8.346, 14.062, 16.476], [-15.088, 11.67, 16.77], [-18.552, 14.16, 16.32], [-8.915, 9.254, 16.427], [-12.551, 11.602, 16.731], [-15.884, 14.141, 16.414], [-7.464, 11.573, 16.534], [-10.887, 14.162, 16.382], [-14.605, 16.628, 16.616], [-8.053, 10.368, 18.679], [-11.641, 12.889, 18.652], [-15.305, 15.341, 18.665], [-6.488, 12.843, 18.597], [-10.157, 15.273, 18.709], [-16.821, 12.878, 18.633], [-10.65, 10.333, 18.662], [-14.237, 12.889, 18.692], [-17.876, 15.319, 18.592], [-9.071, 12.886, 18.652], [-12.715, 15.311, 18.654], [-16.317, 17.888, 18.617], [-9.879, 11.626, 20.73], [-13.499, 14.112, 20.73], [-17.119, 16.599, 20.73], [-8.327, 14.112, 20.73], [-15.05, 11.626, 20.73], [-18.67, 14.112, 20.73], [-8.844, 9.14, 20.73], [-12.464, 11.626, 20.73], [-16.085, 14.112, 20.73], [-7.293, 11.626, 20.73], [-10.913, 14.112, 20.73], [-14.533, 16.599, 20.73], [-8.069, 10.383, 22.835], [-11.689, 12.869, 22.835], [-15.309, 15.356, 22.835], [-6.517, 12.869, 22.835], [-10.137, 15.356, 22.835], [-16.86, 12.869, 22.835], [-10.654, 10.383, 22.835], [-14.274, 12.869, 22.835], [-17.895, 15.356, 22.835], [-9.103, 12.869, 22.835], [-12.723, 15.356, 22.835], [-16.343, 17.842, 22.835]]}, "run_times": ["search of a film's placings with PET-MAD (128 atoms): 75 s on 16 vCPUs (AMD EPYC).", "r²SCAN+rVV10 relaxation of a slab, 5 runs (48 to 128 atoms): 35 to 206 s each on 16 vCPUs (AMD EPYC).", "r²SCAN+rVV10 levels of a slab (128 atoms): 105 s on 16 vCPUs (AMD EPYC)."]}